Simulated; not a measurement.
{"step": "cyclo[CH(SiCl3)CHCHCHCH]* → (Cp)* + SiCl3*", "abbreviations": {"Cp": "cyclopentadienyl, C5H5"}, "face": "CsCl-type RuSi(110)", "about": "Part of a network of reactions for the thermal atomic layer deposition of RuSi on itself. The slab was cut from the crystal at rev-vdW-DF2's lattice (a = 2.931 Å), and is 6.3 Å thick, with its lowest 50% of atoms held and Ru and Si outermost. In rev-vdW-DF2 it had the lowest surface energy of 8 endings of 5 low-index faces that aren't polar, each in its smallest cell, at chemical potentials midway between those of the film's equilibria with its two neighbouring solids. In rev-vdW-DF2's tests of this slab with Cl, CO and an adatom, a finer k-mesh than the energies' moved an energy of adsorption by up to 0.03 eV (1.5%), a wider cell (where the site was the same) by 0.02 eV (1.1%), and more held layers by 0.04 eV (2.2%), where the percentages are of those energies' mean size. The film is taken to be this form of the crystal, though it may grow in another, or be amorphous.", "method": "Plane-wave PAW DFT in our DFT code. rev-vdW-DF2 made the structures and vibrations, from starts that learned potentials proposed, and r²SCAN+rVV10, optB88-vdW and RPBE are single points on those structures. optB88-vdW is close kin to rev-vdW-DF2, so their agreement shows little, and RPBE has no dispersion, so it binds large fragments too weakly. A star marks what is adsorbed. Each fragment is alone in its cell on a clean face, where a film that grows is crowded and rough. Energies are electronic, with no zero-point energy unless they say so. The slab is Ru32Si32, with its lowest 32 atoms held, in a cell of 0.97 nm² by 25 Å, with a dipole correction. Its k-mesh is 2×2 shifted for structures and 3×3 for energies, which are extrapolated from a Gaussian smearing of 0.2 eV. Each energy had a search for lower electronic states. rev-vdW-DF2's also tested for a magnet, and the other methods have spin only where it found one. Wavenumbers are with the slab held still, so by the reduced mass the stretch of a bond to one of its atoms is too low, by up to about half where that atom is much the lighter. Reactants and products are each at their lowest found, and apart, from runs that aren't among those timed here. For a metal complex that any cycle doses, a whole silane, H2, O2, O3 and N2O, that is only among the forms in which it lands from the gas. Free molecules and solids were relaxed in rev-vdW-DF2 too, in cells and meshes of their own, and each method has one cutoff for them and the slab. Atoms count as bonded within 1.22 times the sum of their covalent radii plus 0.1 Å, and hollows of different stacking aren't told apart.", "search": "The learned potential PET-MAD began 18 scans and 40 guesses with the bonds half made, and refined the lowest, which it also tried at 24 other places. Another learned potential climbed from 32 copies of the lowest tops. DFT tried 2 of the lowest paths, and a lower one may exist. Moves between sites and conformers are taken to be faster than the step. One calculator jumped between all these structures, which is the likely cause of any warning on its trajectory's energy.", "known_errors": ["Against 15 barriers of small molecules on Ru, Rh, Ir and NiAl, derived from measurements (three are those of functionals that match molecular beams, one of them RPBE), the mean absolute error was 0.41 eV (46% of the mean size) in rev-vdW-DF2, 0.50 (55%) in r²SCAN+rVV10, 0.35 (39%) in optB88-vdW and 0.16 (18%) in RPBE. On average rev-vdW-DF2 put the 7 from the gas 0.56 eV (77%) too low, the 5 splittings on the surface 0.29 eV (31%) too low and the 3 recombinations 0.28 eV (22%) too high. In rev-vdW-DF2, 29 differences between them of over 0.2 eV (0.87 on average) were 58% off, and 86% had the right sign. So rev-vdW-DF2 missed our pass mark (0.2 eV and 25%, with differences under 50% off and 85% right in sign). RPBE met it. Trends between faces are barely tested. No measured case had a halogen, a precursor or a large ligand, or was on Mo or a silicide.", "A random 162 steps were searched again on PET-MAD alone, about three times as hard and from another seed. In rev-vdW-DF2 its top was over 0.1 eV lower (about 14% of a typical barrier) in 24, and that much higher in 11. Only 10 of the lower ones were converged saddles that lead to the products, and those were at most 0.5 eV lower.", "As a test of the program alone, VASP made r²SCAN+rVV10 single points on the same structures for 1099 steps of smaller fragments without spin. Its barriers differed from our DFT code's by a mean 0.004 eV (0.6% of their mean size), and by at most 0.03."], "outcome": "The top is a saddle that was converged on DFT's forces, with a negative curvature along its mode. DFT relaxations from its two sides gave the structures before and after it. Those could stop at 0.05 eV/Å, so either may be a shelf and no true minimum.", "top_above_the_reactants_eV": {"rev-vdW-DF2": 1.72, "r²SCAN+rVV10": 1.98, "optB88-vdW": 1.69, "RPBE": 2.31, "range": "0.62 eV, 32% of their mean size (0.29 eV without RPBE)"}, "top_above_the_free_molecule_eV": {"rev-vdW-DF2": 0.28, "r²SCAN+rVV10": 0.44, "optB88-vdW": 0.33, "RPBE": 2.35, "range": "2.07 eV, 244% of their mean size (0.16 eV without RPBE)", "signs": "agree"}, "reaction_energy_eV": {"rev-vdW-DF2": -0.78, "r²SCAN+rVV10": -0.79, "optB88-vdW": -0.73, "RPBE": -0.32, "range": "0.47 eV, 72% of their mean size (0.06 eV without RPBE)", "signs": "agree"}, "rates": {"about": "By transition-state theory, at kT/h over the highest in free energy of the top and the two sides, with no tunnelling, diffusion or count of equivalent paths. Where two fragments meet, a constant is per site, and is to be multiplied by both coverages. The adsorbate's atoms vibrate harmonically on a rigid slab, with imaginary modes and those under 50 cm⁻¹ raised to that, which understates the entropy of what is loosely bound.", "°C": [200, 300, 400], "forward": {"rev-vdW-DF2_zero_point_change_to_the_top_eV": -0.08, "rev-vdW-DF2_prefactor_over_the_top_at_300_°C_per_s": "3.0e+13", "log10_rate_constant_per_s": {"rev-vdW-DF2": [-4.1, -1.0, 1.3], "r²SCAN+rVV10": [-6.9, -3.3, -0.7], "optB88-vdW": [-3.8, -0.7, 1.5], "RPBE": [-10.4, -6.1, -3.1], "range": [6.6, 5.4, 4.6], "range_without_RPBE": [3.1, 2.6, 2.2]}}, "backward": {"rev-vdW-DF2_zero_point_change_to_the_top_eV": -0.04, "rev-vdW-DF2_prefactor_over_the_top_at_300_°C_per_s": "2.9e+13", "log10_rate_constant_per_s": {"rev-vdW-DF2": [-12.8, -8.2, -4.9], "r²SCAN+rVV10": [-15.7, -10.5, -6.9], "optB88-vdW": [-11.9, -7.4, -4.3], "RPBE": [-14.2, -9.3, -5.8], "range": [3.8, 3.1, 2.6], "range_without_RPBE": [3.8, 3.1, 2.6]}}, "from_the_gas": {"about": "Of an ideal gas that is trapped at every collision, and then either leaves or takes this step, on 15 sites a nm².", "collisions_per_site_and_s_at_10_Pa": [5700.0, 5200.0, 4800.0], "log10_chance_per_collision": {"rev-vdW-DF2": [-8.5, -7.9, -7.4], "r²SCAN+rVV10": [-10.2, -9.3, -8.6], "optB88-vdW": [-9.1, -8.4, -7.8], "RPBE": [-30.6, -26.1, -22.9], "range": [22.1, 18.2, 15.5], "range_without_RPBE": [1.7, 1.4, 1.2]}}}, "in_rev-vdW-DF2": {"apart": {"cyclo[CH(SiCl3)CHCHCHCH]*": "C to 1 Ru (×4)", "(Cp)*": "C to 1 Ru (×4); C to 1 Si", "SiCl3*": "Cl to 1 Ru; Si to 1 Ru"}, "along_the_path": {"before": {"eV_against_the_top_on_the_structures_mesh": -1.78, "parting_Si2–C5_Å": 1.89, "bonded": "C to 1 Ru (×4)"}, "top": {"eV_against_the_top_on_the_structures_mesh": 0.0, "parting_Si2–C5_Å": 2.53, "bonded": "Cl to 1 Ru (×2); C to 1 Ru (×4)"}, "after": {"eV_against_the_top_on_the_structures_mesh": -0.98, "parting_Si2–C5_Å": 3.92, "bonded": "Cl to 1 Ru (×2); C to 1 Si; C to 1 Ru (×4)"}}, "at_the_top": {"bonds_to_the_slab_Å": {"Cl1–Ru(s)": [2.65], "Cl3–Ru(s)": [2.64], "C7–Ru(s)": [2.37], "C9–Ru(s)": [2.4], "C11–Ru(s)": [2.4], "C13–Ru(s)": [2.36]}, "own_bonds_Å": {"Cl1–Si2": 2.26, "Si2–Cl3": 2.26, "Si2–Cl4": 2.12, "C5–C7": 1.45, "C7–C9": 1.42, "C9–C11": 1.48, "C5–C13": 1.45, "C11–C13": 1.42}, "bader_charge_e": -0.66, "bader_charges_e": {"Cl1": -0.66, "Si2": 1.61, "Cl3": -0.65, "Cl4": -0.7, "C5": -0.13, "C7": -0.11, "C9": -0.12, "C11": -0.12, "C13": -0.11}, "work_function_eV": {"clean": 5.14, "with_it": 5.0}, "d_band_centre_of_the_bonded_atoms_when_clean_eV": -1.33, "largest_move_of_a_slab_atom_Å": 0.19, "wavenumbers_cm-1": "130i 39 59 62 72 84 113 120 150 171 179 192 193 223 286 296 312 440 562 566 741 776 779 779 829 869 928 957 966 1025 1046 1106 1203 1277 1302 1342 1381 3052 3109 3116 3123 3128", "structure_Å": "Cl1 0.00 0.00 2.57; Si2 -1.58 -0.93 3.89; Cl3 -1.93 -2.72 2.56; Cl4 -0.33 -1.84 5.35; C5 -3.21 0.23 2.35; H6 -2.39 -0.36 1.95; C7 -3.21 1.68 2.29; H8 -2.37 2.31 2.59; C9 -4.57 2.11 2.23; H10 -4.93 3.09 2.54; C11 -5.43 0.90 2.23; H12 -6.47 0.92 2.54; C13 -4.58 -0.24 2.29; H14 -4.90 -1.24 2.59; Ru(s) -0.21 -0.07 -0.06; Ru(s) -1.92 -2.49 -0.06; Ru(s) -3.61 2.28 0.03; Ru(s) -5.27 -0.06 0.03"}}, "notes": ["cyclo[CH(SiCl3)CHCHCHCH]* is taken as it lands from the gas, with no full bond from its Si to the slab. A form with one may be much lower, and may be the one in which it lands on another face."], "run_times": ["a search for a fragment's poses with the learned potential PET-MAD (78 atoms): 462 s on 16 vCPUs (AMD EPYC).", "a search for a step's saddles with the learned potential PET-MAD (78 atoms): 958 s on 16 vCPUs (AMD EPYC).", "rev-vdW-DF2 search for a saddle and its ends in our DFT code, with the learned potential PET-MAD choosing the steps (78 atoms): 686 s on 16 vCPUs (AMD EPYC).", "rev-vdW-DF2 relaxation of a slab in our DFT code (64 atoms): 22 s on 16 vCPUs (AMD EPYC).", "rev-vdW-DF2 single point on a slab in our DFT code, with a search for lower electronic states, 3 runs (64 to 78 atoms): 13 to 164 s each on 16 vCPUs (AMD EPYC).", "r²SCAN+rVV10 single point on a slab in our DFT code, with a search for lower electronic states, 2 runs (64 to 78 atoms): 79 to 175 s each on 16 vCPUs (AMD EPYC).", "optB88-vdW single point on a slab in our DFT code, with a search for lower electronic states, 2 runs (64 to 78 atoms): 22 to 34 s each on 16 vCPUs (AMD EPYC).", "RPBE single point on a slab in our DFT code, with a search for lower electronic states, 2 runs (64 to 78 atoms): 19 to 99 s each on 16 vCPUs (AMD EPYC, Intel Xeon).", "searches for saddles and their ends with a learned potential, and not DFT (78 atoms): 43 s on one shared H100.", "rev-vdW-DF2 force constants of an adsorbate by finite differences in our DFT code, 3 runs (78 atoms): 258 to 440 s each on 16 vCPUs (AMD EPYC)."]}